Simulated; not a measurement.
{"material": "amorphous La₂O₃", "defect": "N in place of O", "method": "These results are calculated by density functional theory, in the hybrid HSE06 unless a key names another functional. The film is modelled by 6 periodic cells, with no surface, which were chosen from 9 for a low energy and a wide gap. First the learned potential PET-MAD-S 1.6 quenched them from the melt at about 400 K/ps, with springs to keep hot anions from pairing. r²SCAN then aged each by keeping whichever of over 100 local disturbances lowered it, and r²SCAN+rVV10 relaxed it to zero stress. Plain r²SCAN then relaxed its atoms once more. Each site is a random O atom of a cell. The film only relaxes about the defect, and isn't melted or annealed with it, so an impurity that was there during growth may be bonded otherwise. Our plane-wave PAW DFT code relaxed each charge at fixed volume and spin, first in r²SCAN (500 eV) from distorted starts and from the neighbouring charges' structures, and then in HSE06 (450 eV) from the best of those, at Γ. Spin–orbit coupling and zero-point motion are left out. Charged cells have Kumagai and Oba's correction, and vertical levels that of Gake et al., both in our own code, with the film's dielectric constants from perturbation theory in r²SCAN, at Γ in one to three of its cells.", "known_error": "In our tests, mostly on vacancies, H and main-group guests in oxides and nitrides, a site's thermodynamic level in HSE06 moved by 0.05 eV in VASP at the same structures (root mean square), by 0.2 in a cell four times as large, and by 0.2 with 60% more starts, which moved a mean of six sites by 0.1. Most hardly moved, and a few by 1 eV or more. Those starts moved HSE06's vertical levels by 0.4 eV, and formation energies in both HSE06 and r²SCAN by 0.2, apart from two sites in Si₃N₄. Where we compared them, HSE06's gaps of such cells lay from about 1.5 eV under measured ones (SiO₂ and AlN) to about 1 over (Nb₂O₅), so whether a level near an edge is in a real film's gap isn't settled.", "check_against_measurements": "In HSE06, eleven vertical levels in amorphous oxides were 0.9 eV from measured absorption, photoemission and detrapping energies (root mean square), which misses our bar of 0.6, though an absorption also has the attraction that these leave out. The error in a change was 1.2 eV, against 2.1 for predicting none. HSE06's thermodynamic levels in two silicate glasses failed against redox potentials in melts: under 80% of pairs were in order, and changes were worse than predicting none. A melt compensates each charge and these cells don't, and the errors follow the defect's charge, by about 1 eV for each unit.", "definitions": "A level is the Fermi level at which two relaxed charges are equal in energy, whatever barrier lies between them. A vertical level keeps the atoms of its first charge, and has no attraction between electron and hole. Each method's edges are its own highest filled and lowest empty levels of the same cell with nothing added. They can be tail states, and they and the film's own traps can lie on the miscoordinated atoms that a fast quench leaves. U is the level at which a charge gains an electron less that at which it loses one. It is given only at sites where every carrier is on or beside the defect, so its mean needn't be the difference of the mean levels. A carrier counts as spread if under about half of it lies in a sphere of 15 atoms' volume. So small a cell can't hold a shallow, hydrogen-like state. A state with no unpaired electron is spin-restricted. Each method has its own state of each charge, which is the lowest that it found, except that one with a spread carrier has to be 0.7 eV lower to count, and one with a carrier trapped elsewhere 0.5 eV. Charges that weren't tried can be lower, as the film itself can trap further carriers. A bond is any contact within 0.45 Å of the covalent radii's sum that no third atom bridges at over 80°. Formation energies have the Fermi level at the method's own valence edge, and exchange atoms with N₂ molecules and O₂ molecules. They leave out what the glass itself gained, where undoing the defect shows a gain. An atom's spin or share is that in its Voronoi cell.", "charges_tried": ["+1", "0", "−1"], "site": "4 of 6", "place_angstrom": [6.84, 6.63, 9.42], "bonds_of_the_O_that_was_there_in_r2scan": "La at 2.32, La at 2.34, La at 2.36, La at 2.44 Å", "the_host_cells_atoms_by_number_of_bonds_in_r2scan": {"La": {"5": 1, "6": 29, "7": 12}, "O": {"3": 2, "4": 48, "5": 13}}, "structure_before_relaxing_made_from_the_r2scan_host": {"lattice_angstrom": [[11.757, 0.444, 0.135], [0.454, 12.668, -0.64], [0.139, -0.635, 12.331]], "positions_angstrom": {"La1": [8.71, 5.43, 1.19], "La2": [9.55, 11.95, 7.87], "La3": [7.86, 2.36, 2.75], "La4": [1.95, 3.36, 6.98], "La5": [11.93, 8.4, 2.04], "La6": [4.25, 1.99, 0.21], "La7": [7.84, 1.66, 11.31], "La8": [10.74, 0.7, 5.07], "La9": [5.92, 7.7, 11.26], "La10": [7.96, 8.59, 8.49], "La11": [1.58, 0.22, 9.69], "La12": [5.89, 8.88, 5.01], "La13": [4.77, 3.44, 4.09], "La14": [8.48, 4.96, 9.33], "La15": [11.64, 6.86, 7.69], "La16": [9.58, 9.23, 5.08], "La17": [0.75, 4.05, 10.49], "La18": [1.77, 1.39, 3.23], "La19": [6.97, 2.6, 7.31], "La20": [8.02, 5.66, 5.15], "La21": [7.64, 12.29, 4.85], "La22": [10.27, 7.35, 11.23], "La23": [2.16, 4.77, 1.53], "La24": [5.25, -0.96, 9.1], "La25": [11.74, 10.65, 10.45], "La26": [5.3, 6.48, 2.18], "La27": [1.14, 10.42, 6.13], "La28": [3.4, 10.69, 11.77], "La29": [4.45, 4.34, 10.56], "La30": [5.99, 12.09, 1.92], "La31": [3.02, 10.23, 2.89], "La32": [3.41, 8.79, 8.27], "La33": [8.03, 10.83, 11.3], "La34": [2.44, 7.03, 4.78], "La35": [10.4, 11.67, 1.53], "La36": [8.1, 8.89, 1.88], "La37": [10.56, 2.59, 7.92], "La38": [-0.41, 4.47, 4.18], "La39": [3.42, 0.09, 6.18], "La40": [2.16, 7.85, -0.99], "La41": [11.33, 1.46, 12.9], "La42": [5.42, 6.02, 7.64], "O43": [1.22, 5.28, 5.9], "O44": [2.26, 9.37, 10.19], "O45": [12.27, 3.6, 2.28], "O46": [11.42, 0.79, 2.72], "O47": [8.13, 8.54, 11.21], "O48": [9.83, 7.42, 1.35], "O49": [8.14, 11.16, 1.25], "O50": [3.04, 2.19, 5.17], "O51": [7.15, 7.37, 3.6], "O52": [9.23, 4.46, 3.45], "O53": [9.61, 6.99, 8.87], "O54": [2.68, 3.68, -0.59], "O55": [0.21, 11.49, 8.22], "O56": [11.57, 2.82, 5.55], "O57": [4.14, 5.89, 12.44], "O58": [7.67, 10.12, 3.98], "O59": [8.8, 4.18, 7.06], "O60": [11.78, 2.26, 10.63], "O61": [3.45, 11.12, 7.32], "O62": [9.78, 4.99, 11.3], "O63": [6.14, 4.03, 8.84], "O64": [3.19, -0.22, 2.12], "O65": [0.87, 6.11, 3.08], "O66": [4.05, 6.95, 9.64], "O67": [11.14, 9.86, 0.01], "O68": [1.39, 9.01, 4.0], "O69": [4.2, 7.62, 6.37], "O70": [7.09, 7.39, 6.56], "O71": [13.69, 14.31, 7.12], "O72": [5.5, 10.52, 0.1], "O73": [5.76, 9.51, 9.17], "O74": [6.49, 4.34, 2.66], "O75": [6.12, 1.35, 4.09], "O76": [7.22, -0.28, 10.12], "O77": [0.99, 5.61, 12.44], "O78": [6.4, 1.03, 0.96], "O79": [5.87, 2.76, 11.55], "O80": [8.88, 1.02, 6.71], "O81": [3.78, -0.25, 10.81], "O82": [12.29, 7.08, 9.96], "O83": [5.61, 0.5, 7.2], "O84": [1.34, 8.31, 6.98], "O85": [6.98, 7.05, 0.62], "O86": [3.42, 2.74, 2.22], "O87": [8.81, 0.43, 3.86], "O88": [9.71, -0.54, 12.38], "O89": [10.12, 6.95, 5.48], "O90": [10.69, 11.2, 5.74], "O91": [6.01, 4.39, 5.95], "O92": [0.95, -0.69, 11.87], "O93": [3.63, 5.39, 3.43], "O94": [8.66, 2.35, 9.26], "O95": [4.29, 8.31, 3.43], "O96": [7.96, 10.53, 6.83], "O97": [9.0, 3.03, 0.78], "O98": [5.02, 11.23, 4.12], "O99": [2.27, 9.46, 0.83], "O100": [10.22, 9.7, 2.94], "O101": [9.67, 10.15, 9.38], "O102": [11.62, 4.51, 8.41], "O103": [2.73, 4.11, 9.02], "O104": [1.92, 11.98, 4.32], "N105": [6.84, 6.63, 9.42]}}, "gap_in_hse06_ev": 4.81, "gap_in_r2scan_ev": 3.78, "levels": [{"charges": "+1/0", "above_valence_edge_in_hse06_ev": 2.95, "below_conduction_edge_in_hse06_ev": 1.87, "above_valence_edge_in_r2scan_ev": 2.03}, {"charges": "0/−1", "above_valence_edge_in_hse06_ev": 1.97, "below_conduction_edge_in_hse06_ev": 2.84, "above_valence_edge_in_r2scan_ev": 1.27}, {"charges": "+1/−1", "above_valence_edge_in_hse06_ev": 2.46, "below_conduction_edge_in_hse06_ev": 2.36, "above_valence_edge_in_r2scan_ev": 1.65}], "vertical_levels": [{"from_charge": "0", "to_charge": "+1", "above_valence_edge_in_hse06_ev": 0.39, "below_conduction_edge_in_hse06_ev": 4.42}, {"from_charge": "0", "to_charge": "−1", "above_valence_edge_in_hse06_ev": 3.07, "below_conduction_edge_in_hse06_ev": 1.75}, {"from_charge": "−1", "to_charge": "0", "above_valence_edge_in_hse06_ev": 0.94, "below_conduction_edge_in_hse06_ev": 3.87}], "u_by_charge_in_hse06_ev": {"0": -0.98}, "gained_by_the_glass_itself_in_hse06_ev": 0.09, "gained_by_the_glass_itself_in_r2scan_ev": 0.09, "states_in_hse06": [{"charge": "+1", "unpaired_electrons": 0, "carriers": "on or beside the defect", "lowest_of_the_charges_tried_at_fermi_levels": "below 2.46 eV", "formation_energy_in_hse06_ev": 2.7, "formation_energy_in_r2scan_ev": 3.53, "correction_included_in_hse06_ev": 0.06, "bonds_of_the_added_N": "O at 1.48, La at 2.41, La at 2.49, La at 2.50, La at 2.61 Å", "new_bonds_between_anions": ["O63–N105 at 1.48 Å"], "unpaired_electrons_tried_in_either_method": [0, 2], "starts": {"HSE06": 1, "r²SCAN": 16}, "largest_force_ev_per_angstrom": 0.025, "relaxed_positions_of_atoms_that_moved_over_0.15_angstrom": {"La9": [5.94, 7.55, 11.22], "La14": [8.81, 4.91, 9.31], "La16": [9.72, 9.31, 5.1], "La17": [0.55, 4.09, 10.69], "La19": [7.11, 2.61, 7.39], "La37": [10.71, 2.58, 7.82], "La42": [5.23, 5.92, 7.57], "O47": [8.05, 8.45, 10.89], "O49": [8.08, 11.05, 1.18], "O59": [8.94, 4.12, 7.04], "O60": [11.81, 2.27, 10.81], "O62": [10.0, 5.0, 11.35], "O63": [6.51, 4.4, 8.99], "O66": [4.01, 7.09, 9.66], "O71": [13.65, 14.48, 7.25], "O72": [5.45, 10.49, -0.05], "O73": [5.8, 9.54, 8.92], "O79": [5.84, 2.59, 11.29], "O91": [6.12, 4.28, 5.96], "O96": [8.18, 10.44, 6.78], "O103": [3.62, 4.28, 8.37], "N105": [6.57, 5.71, 9.66]}}, {"charge": "0", "unpaired_electrons": 1, "carriers": "on or beside the defect", "formation_energy_in_hse06_ev": 5.64, "formation_energy_in_r2scan_ev": 5.57, "bonds_of_the_added_N": "La at 2.36, La at 2.42, La at 2.44, La at 2.65, La at 3.17 Å", "atoms_with_most_spin": [{"atom": "N105", "spin": 0.81}], "unpaired_electrons_tried_in_either_method": [1], "starts": {"HSE06": 1, "r²SCAN": 17}, "largest_force_ev_per_angstrom": 0.03, "relaxed_positions_of_atoms_that_moved_over_0.15_angstrom": {"La3": [7.65, 2.18, 2.47], "La4": [2.18, 3.46, 7.03], "La7": [7.76, 1.94, 11.02], "La17": [0.5, 4.1, 10.69], "La29": [4.67, 4.4, 10.56], "La30": [5.88, 11.99, 1.87], "La37": [10.74, 2.68, 7.73], "La42": [5.34, 5.94, 7.53], "O47": [8.07, 8.62, 11.08], "O52": [9.34, 4.78, 3.38], "O54": [2.75, 3.87, -0.77], "O56": [11.51, 2.75, 5.43], "O60": [11.89, 2.29, 10.87], "O63": [6.74, 3.53, 9.32], "O71": [13.77, 14.48, 7.22], "O72": [5.34, 10.52, 0.08], "O73": [5.73, 9.61, 9.05], "O75": [6.02, 1.27, 3.97], "O76": [7.14, -0.12, 10.13], "O79": [5.83, 2.88, 11.84], "O80": [8.77, 1.0, 6.53], "O87": [8.74, 0.43, 3.72], "O91": [6.16, 4.33, 5.97], "O94": [9.06, 1.92, 9.1], "O97": [8.91, 3.06, 0.65], "O101": [9.62, 10.3, 9.39], "O102": [11.86, 4.53, 8.49], "O103": [3.84, 4.27, 8.31], "N105": [6.75, 6.51, 9.44]}}, {"charge": "−1", "unpaired_electrons": 0, "lowest_of_the_charges_tried_at_fermi_levels": "above 2.46 eV", "formation_energy_in_hse06_ev": 7.61, "formation_energy_in_r2scan_ev": 6.83, "correction_included_in_hse06_ev": 0.04, "bonds_of_the_added_N": "La at 2.28, La at 2.31, La at 2.38, La at 2.45 Å", "unpaired_electrons_tried_in_either_method": [0], "starts": {"HSE06": 1, "r²SCAN": 9}, "largest_force_ev_per_angstrom": 0.037, "relaxed_positions_of_atoms_that_moved_over_0.15_angstrom": {"La2": [9.55, 12.13, 7.87], "La3": [7.63, 2.13, 2.45], "La4": [2.19, 3.43, 7.03], "La7": [7.78, 2.0, 11.0], "La14": [8.59, 5.16, 9.24], "La17": [0.5, 4.08, 10.69], "La29": [4.63, 4.33, 10.64], "La30": [5.9, 11.92, 1.91], "La37": [10.71, 2.72, 7.73], "La42": [5.26, 5.9, 7.7], "O52": [9.34, 4.85, 3.42], "O53": [9.72, 7.2, 8.81], "O54": [2.74, 3.8, -0.74], "O60": [11.89, 2.26, 10.86], "O63": [6.74, 3.59, 9.34], "O69": [4.37, 7.63, 6.41], "O70": [7.62, 7.88, 6.22], "O71": [13.77, 14.45, 7.21], "O72": [5.33, 10.39, 0.19], "O75": [6.02, 1.27, 3.97], "O76": [7.16, -0.06, 10.17], "O78": [6.26, 0.87, 0.96], "O79": [5.82, 2.82, 11.85], "O80": [8.79, 1.05, 6.53], "O83": [5.55, 0.67, 7.14], "O89": [10.3, 6.92, 5.45], "O94": [9.06, 1.91, 9.09], "O96": [7.73, 10.88, 6.92], "O101": [9.6, 10.33, 9.4], "O102": [11.9, 4.53, 8.48], "O103": [3.79, 4.2, 8.41], "N105": [6.85, 6.63, 9.21]}}]}